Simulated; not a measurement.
{"formula": "MoSeS", "space_group": "P-6m2", "property": "electronic permittivity and Born charges", "method": {"name": "HSE06 perturbation theory, with the ions held, on the structure from r²SCAN+rVV10", "program": "dft", "known_error": "In our tests of HSE06 on 19 crystals without moments, the electronic permittivity was typically 2% from the measured one, and at worst 35% too low."}, "notes": ["Those differ slightly, which adds to the error of any difference between the runs, and can by itself fail a check.", "The indices and the reflectance, at normal incidence, hold well below the gap and above the vibrations, and the polarisability is by Clausius and Mossotti's relation. A single permittivity is a mean over directions, and the single index and the reflectance follow from the mean electronic permittivity. The principal indices are listed lowest first, and the birefringence is their spread.", "Tensors have x along a and y in the plane of a and b, and a Born tensor is that of the atom at its site's listed position, with a row for each direction of the field. An element's sites are numbered in the structure's order.", "The structure's stability wasn't tested in HSE06."], "caution": "Some of these results are doubtful; see the notes after them.", "structure": {"cell": {"a": 3.237, "c": 12.767}, "sites": [["Mo", "1a", 0, 0, 0], ["Mo", "1d", "1/3", "2/3", 0.5], ["Se", "2g", 0, 0, 0.3683], ["S", "2h", "1/3", "2/3", 0.1203]], "relaxed_in": "r²SCAN+rVV10", "starting_structure": "a calculated one from the Materials Project"}, "values": {"electronic_permittivity": 12.1, "refractive_index": 3.48, "principal_refractive_indices": [2.449, 3.888, 3.888], "birefringence": 1.439, "reflectance_below_the_gap": 0.306, "electronic_polarisability_Å3_per_formula_unit": 10.9, "electronic_permittivity_tensor": [[15.1, 0, 0], [0, 15.1, 0], [0, 0, 6.0]], "born_charges_e": [{"site": "Mo1", "mean": -0.83, "tensor": [[-0.95, 0, 0], [0, -0.95, 0], [0, 0, -0.6]]}, {"site": "Mo2", "mean": -1.45, "tensor": [[-1.86, 0, 0], [0, -1.86, 0], [0, 0, -0.65]]}, {"site": "Se", "mean": 0.72, "tensor": [[0.93, 0, 0], [0, 0.93, 0], [0, 0, 0.3]]}, {"site": "S", "mean": 0.43, "tensor": [[0.48, 0, 0], [0, 0.48, 0], [0, 0, 0.32]]}]}, "ground_state": {"method": "r²SCAN+rVV10", "program": "dft", "energy_above_hull_meV_per_atom": 13, "magnetic_order": "none"}, "notes_on_the_results": {"notes": ["The field's k-mesh was a little too coarse. So HSE06's response is corrected by two thirds of the change that r²SCAN shows from that mesh to a converged one, since HSE06's electronic permittivity changed by about that share in our tests. Uncorrected, the mean electronic permittivity is 11.87.", "Where the gap without exact exchange is narrow or closed, as it is here, HSE06's electronic permittivity can be far off.", "The remaining notes are on the crystal's structure and ground state.", "The crystal's relaxation moved far from the starting structure.", "The crystal's relaxation began in space group Amm2 with 6 atoms in the primitive cell, and ended within 0.03 Å of the higher symmetry of space group P-6m2.", "At its size, the gap in r²SCAN+rVV10 is typically 20 to 40% too narrow, by our tests, and can be under half the real one."]}, "run_times": {"this_property": ["HSE06 single point (6 atoms, 64 k-points): 11 s on 16 vCPUs (AMD EPYC).", "HSE06 DFPT permittivity and Born charges with their ground state (6 atoms, 64 k-points): 9.2 min on 16 vCPUs (AMD EPYC).", "r²SCAN DFPT permittivity and Born charges with their ground state (6 atoms, 64 k-points): 66 s on 4 vCPUs (AMD EPYC).", "r²SCAN DFPT permittivity and Born charges with their ground state (6 atoms, 200 k-points, further k-points of its own for the field's response): 27 s on 16 vCPUs (AMD EPYC).", "Together these used 2.7 vCPU-hours."]}}